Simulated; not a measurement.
{"formula": "ZrMnAs2", "space_group": "P4/nmm", "property": "Bader charges", "method": {"name": "r²SCAN, with Bader's analysis of the density", "program": "our DFT code", "known_error": "In our tests on over 100 crystals, our DFT code's and VASP's mean charges of an element differed by 0.01 e in the median, and by about 0.3 e at most, in perchlorates, where our DFT code's match a calculation with all the electrons."}, "notes": ["Sites are numbered by element in the order of the structure's list, and are given only where an element's atoms differ by 0.05 e or more.", "A Bader charge is not an oxidation state: in a salt it's usually smaller, and in an alloy it also counts how the atoms share the space.", "Our own script averages the atoms' charges, and gives any maximum of the density on a bond between two like atoms of a non-metal or metalloid to those atoms.", "Electrons between the atoms, as in an electride, count as an atom's unless the density has a maximum there.", "The remaining notes are on the crystal's structure and ground state.", "r²SCAN can give a metal moments that are too large, or that the real one lacks, and can choose the wrong order."], "structure": {"origin_choice": 2, "cell": {"a": 3.799, "c": 9.665}, "sites": [["Zr", "2c", 0.25, 0.25, 0.2797], ["Mn", "2a", 0.75, 0.25, 0], ["As", "2b", 0.75, 0.25, 0.5], ["As", "2c", 0.25, 0.25, 0.8204]], "relaxed_in": "r²SCAN", "starting_structure": "a calculated one from the Alexandria database"}, "values": {"mean_charges_e": {"Zr": 1.64, "Mn": 0.43, "As": -1.03}, "charges_of_unlike_sites_e": {"As1": -0.64, "As2": -1.42}, "mean_basin_volumes_Å3": {"Zr": 14.3, "Mn": 12.8, "As": 21.3}}, "ground_state": {"method": "r²SCAN", "program": "our DFT code", "energy_above_hull_meV_per_atom": 126, "magnetic_order": "ferromagnetic"}, "run_times": {"this_property": ["Our DFT code, r²SCAN single point with Bader charges (8 atoms, 1,024 k-points, spin-polarised): 26 s on 16 vCPUs (AMD EPYC)."]}}